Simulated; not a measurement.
{"formula": "GaAlSb2", "space_group": "P-4m2", "property": "point defect", "of": {"defect": "Ga on Al's site"}, "method": {"name": "DD-RSH-CAM supercell at one k-point, with the atoms relaxed from where r²SCAN+rVV10 left them after a search in PBEsol, and corrected for its size, with r²SCAN+rVV10's changes of energy in a larger supercell of 96 atoms", "program": "VASP 6.6.1, with our DFT code for the band gap and the permittivities, and pydefect 0.10.1 for the correction", "known_error": "This sort of defect wasn't checked systematically, but donors' levels deeper than 0.1 eV were 0.4 eV from measured ones on average, and anion vacancies' 0.2 eV; those tests had no larger supercell and no relaxation in the hybrid."}, "notes": ["Charges from +2 to −2 were calculated, in a supercell of 48 atoms whose images lie 11.5 Å apart. There, at one mean-value k-point, away from Γ, VASP relaxed 13 defect structures with PBEsol, and then, with r²SCAN+rVV10, the best at each charge that the defect held. A relaxation stops, often at its first step in the second functional, once it is predicted to gain under 4 meV more in the first or 8 meV in the second, and that gain is counted. One that runs out of steps may have up to 50 meV left. The size correction (after Kumagai and Oba) uses a static permittivity of 13.6.", "An electron that might trap itself beside it wasn't sought. Only the nearest neighbours are listed, so longer bonds may be left out.", "The remaining notes are on the crystal's structure and ground state.", "Without spin–orbit coupling, a narrow gap in r²SCAN+rVV10 of a compound of Sb, Te, Hg or Tl can be too wide as well as too narrow.", "With spin–orbit coupling a gap in r²SCAN+rVV10 is usually too narrow, so it needn't be nearer the real one than the gap without."], "caution": "Some of these results are doubtful; see the notes after them.", "values": {"host_band_gap_eV": 1.16, "stable_charges": [0], "transition_levels": []}, "structure": {"cell": {"a": 4.338, "c": 6.129}, "sites": [["Ga", "1a", 0, 0, 0], ["Al", "1c", 0.5, 0.5, 0.5], ["Sb", "2g", 0, 0.5, 0.2487]], "relaxed_in": "r²SCAN+rVV10", "starting_structure": "an ordered model of a disordered alloy, made by putting other elements into a structure from the Materials Project or the Crystallography Open Database and relaxing it with the learned potential PET-OMat"}, "ground_state": {"method": "r²SCAN+rVV10", "program": "our DFT code", "energy_above_hull_meV_per_atom": 4, "magnetic_order": "none"}, "notes_on_the_results": {"notes": ["VASP then relaxed the perfect cell and one of the defect's structures in DD-RSH-CAM, on the same lattice but without dispersion forces. The perfect cell's atoms moved by up to 0.02 Å, which gained 0.02 eV, and the defect's structures were given the same moves beforehand. The valence-band top is the perfect cell's highest level, moved by r²SCAN's step from its k-point to the true top. The gap of 1.16 eV is DD-RSH-CAM's by our DFT code on r²SCAN's structure, less the 0.01 eV by which relaxing narrowed it at the cell's k-point. These values leave out spin–orbit coupling, which narrows the ground state's gap by 0.21 eV. DD-RSH-CAM's share of exact exchange falls from 100% at short range to 8% at long range, which is the inverse of the crystal's electronic permittivity, and is half way between at 0.4 Å.", "With r²SCAN+rVV10, VASP also relaxed the states that are stable or nearly so in a larger supercell, of 96 atoms whose images lie 15.0 Å apart, and corrected them likewise. That changed their energies by 0.00 eV at 0. DD-RSH-CAM wasn't run in that cell, and its energies at those charges are given the same changes.", "The defect is neutral at every Fermi level, with no level found in the gap. No positive state was found to be stable in the gap. No negative state was found to be stable in the gap.", "Counting from the valence-band top, the study from r²SCAN+rVV10's energies, in HSE06's gap of 1.1 eV, has no level in the gap.", "At a charge of 0, it has 4 Sb at 2.66 Å, where Al had 4 Sb at 2.65 Å.", "The defect's own relaxation in DD-RSH-CAM gained 0.01 eV at 0.", "Another form of this crystal is 1 meV per atom lower, so this one may be unstable to a distortion that this supercell can't hold."]}, "run_times": {"this_property": ["Our DFT code, r²SCAN DFPT permittivity and Born charges with their ground state (4 atoms, 245 k-points, 1,568-point k-mesh for the density and further k-points of its own for the field's response): 80 s on 4 vCPUs (AMD EPYC).", "Our DFT code, RPA@r²SCAN dielectric matrix at one q-point with its ground state (4 atoms, 4 k-points, 1,035 empty bands, 150 eV screening cutoff): 10 s on 16 vCPUs (AMD EPYC).", "Our DFT code, DD-RSH-CAM single point (4 atoms, 108 k-points): 14 s on 16 vCPUs (AMD EPYC).", "Our DFT code, DD-RSH-CAM's screened stand-in single point with band energies (4 atoms, 108 k-points, bands at 2 k-points): 18 s on 16 vCPUs (Intel Xeon).", "Our DFT code, r²SCAN single point, 2 runs (4 atoms): 5 s (72 k-points) and 13 s (360 k-points) on 4 vCPUs.", "Our DFT code, r²SCAN single point with band energies, 5 runs (4 atoms, 245 k-points): from 7 s (bands at 7 k-points) to 17 s (bands at 100 k-points) on 4 vCPUs, summing to 53 s.", "Our DFT code, HSE06 single point with band energies (4 atoms, 108 k-points, bands at 2 k-points): 31 s on 16 vCPUs (Intel Xeon).", "Our DFT code, r²SCAN DFPT Γ-point phonons, permittivity and Born charges with their ground state (4 atoms, 245 k-points, 1,568-point k-mesh for the density and further k-points of its own for the field's response): 66 s on 16 vCPUs (Intel Xeon).", "pydefect, finite-size charge corrections, 12 runs: 2 to 4 s each on 4 vCPUs, summing to 27 s.", "Its runs, timed or not, include those on the perfect crystal, and the semilocal search for the defect's structures."]}}